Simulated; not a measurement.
{"material": "amorphous Al₉₅Si₅ oxynitride with 23% N", "family": "amorphous high-κ oxides", "design": {"base": "Al", "second": "Si", "second_percent": 5, "third": null, "third_percent": 0, "fourth": null, "fourth_percent": 0, "nitrogen": 23}, "nominal_atomic_percent": {"Al": 40.12, "N": 13.29, "O": 44.48, "Si": 2.11}, "method": "One cell of this glass, which learned potentials quenched from the melt and DFT then relaxed. One cell's values scatter about the glass's. Springs kept the hot anions from pairing. So fast a quench leaves more disorder than a real glass has, and the composition may really crystallise or unmix. VASP then calculated the cells in r²SCAN+rVV10 at one k-point, without spin. A cell counts as relaxed if no force is over 0.15 eV/Å. A learned potential proposes how the ions follow a strain or a field, and directions in which it slides are pinned. That can leave one cell's modulus a fifth too high. The moduli are Voigt's averages, an upper bound. Neighbours are counted within 1.32 times the cation's usual distance to its three nearest anions, and their means are over the cations. The mean bond length averages each kind of bond's median. The formation energy is from the elements' crystals and molecules, whose runs had their own cutoff and k-meshes, with no correction. The electrons' responses are plain r²SCAN's. The spectrum is of independent electrons on a finer mesh, with the empty bands raised by HSE06's shift. Tauc's line is fitted where α is 30,000 to 200,000 per cm, and no gap is given where it ends well below the cells' lowest transitions. The index is at 633 nm, from ε∞ in a finite field, with that spectrum's dispersion.", "check_against_measurements": {"summary": "Against measurements on dense films and bulk glasses of oxides and oxynitrides, this method's mean error, and its root-mean-square error in a change, were: density 1% low and 5% (45 cases); Young's modulus 18% low and 21% (29 cases); index 1% high and 3% (34 cases); dielectric constant κ 3% low and 37% (76 cases); Tauc gap 13% low and 23% (31 cases, and 1 with no value). Over amorphous materials of all sorts, they were 1% high and 2% for 50 bond lengths, and 1% high and 13% for 53 coordination numbers. No formation energy or thermal conductivity was compared.", "properties": {"density": {"bar": "met", "least_change_taken_as_resolved": "12%"}, "Young's modulus": {"bar": "missed, with an error in a change of 21% (23% among films), against a bar of 11% and 64% for predicting no change", "least_change_taken_as_resolved": "26%"}, "refractive index": {"bar": "missed, with an error in a change of 4.1% among films, against a bar of 3.5% and 19% for predicting no change", "least_change_taken_as_resolved": "7%"}, "dielectric constant κ": {"bar": "missed, with an error in a change of 37% (45% among films), against a bar of 15% and 90% for predicting no change", "least_change_taken_as_resolved": "57%"}, "Tauc gap": {"bar": "missed, with an error in a change of 23%, against a bar of 9% and 39% for predicting no change", "least_change_taken_as_resolved": "26%"}, "mean bond length": {"bar": "missed, with an error in a change of 2.7% among films, against a bar of 2% and 22% for predicting no change", "least_change_taken_as_resolved": "4%"}, "mean coordination number": {"bar": "missed, with an error in a change of 13% (15% among films), against a bar of 10% and 69% for predicting no change", "least_change_taken_as_resolved": "17%"}}}, "atoms_in_the_cell": {"Al": 41, "N": 13, "O": 46, "Si": 2}, "density_g_per_cm3": 3.088, "youngs_modulus_gpa": 166.099, "mean_coordination": 4.372, "mean_bond_length_angstrom": 1.823, "formation_energy_ev_per_atom": -2.739, "static_dielectric_constant": 9.239, "refractive_index": 1.759, "tauc_gap_ev": 4.852, "bulk_modulus_gpa": 124.842, "shear_modulus_gpa": 64.971, "electronic_dielectric_constant": 3.032, "hse06_gap_between_levels_at_gamma_ev": 4.262, "failures": [], "structure_from_the_learned_potential": {"cubic_cell_side_angstrom": 10.39, "positions_angstrom": {"Al": [[6.396, 0.415, 8.46], [9.518, 8.211, 0.973], [4.587, 7.936, 5.919], [10.376, 6.484, 3.286], [3.478, 1.23, 7.335], [2.258, 8.725, 7.718], [7.037, 1.442, 3.042], [9.071, 4.109, 8.148], [2.736, 10.221, 10.068], [2.675, 6.032, 3.752], [7.64, 7.003, 5.112], [7.876, 5.355, 0.605], [0.508, 8.042, 5.638], [8.66, 9.146, 7.101], [10.343, 7.121, 8.849], [10.197, 1.136, 4.0], [5.303, 4.243, 1.81], [1.645, 3.585, 2.478], [1.511, 9.047, 2.706], [4.304, 6.738, 8.753], [3.151, 0.707, 2.087], [1.288, 2.667, 9.269], [0.372, 5.181, 0.465], [5.261, 5.44, 5.894], [9.065, 1.461, 7.185], [3.287, 4.573, 0.337], [8.761, 8.991, 3.774], [6.711, 7.254, 2.103], [5.417, 2.062, 0.441], [7.903, 0.522, 0.577], [5.913, 4.748, 9.096], [5.933, 0.442, 5.891], [2.762, 10.179, 4.925], [7.532, 4.831, 3.564], [0.791, 5.574, 6.22], [7.267, 7.835, 9.517], [5.257, 9.548, 0.68], [3.285, 2.832, 4.537], [8.838, 3.362, 5.479], [3.564, 7.402, 1.098], [0.09, 10.182, 9.338]], "N": [[4.176, 0.731, 0.543], [1.121, 6.585, 4.711], [9.181, 9.786, 0.095], [7.954, 7.223, 0.715], [7.444, 0.101, 6.996], [0.282, 2.431, 2.772], [4.71, 5.108, 7.735], [4.946, 3.83, 10.371], [6.66, 5.369, 2.076], [9.056, 8.31, 5.523], [1.663, 3.799, 0.3], [10.124, 8.249, 2.702], [8.217, 3.205, 3.71]], "O": [[5.203, 7.945, 1.59], [2.523, 7.46, 2.517], [8.606, 0.342, 3.618], [0.24, 6.993, 0.251], [9.908, 10.341, 7.667], [4.523, 9.649, 5.668], [9.217, 4.337, 1.2], [8.026, 2.979, 7.051], [10.085, 2.63, 8.441], [3.037, 10.231, 8.23], [3.037, 2.284, 2.852], [3.729, 5.07, 2.073], [3.676, 7.698, 7.471], [2.932, 2.749, 8.111], [8.799, 5.998, 3.912], [4.083, 6.476, 4.923], [4.255, 3.718, 5.778], [6.606, 10.373, 1.678], [5.961, 6.603, 9.344], [1.082, 8.714, 9.03], [2.911, 1.438, 5.63], [2.072, 4.792, 7.023], [7.215, 8.015, 3.622], [1.007, 10.222, 4.079], [5.203, 1.226, 7.405], [2.315, 4.244, 4.099], [3.685, 8.672, 10.248], [6.255, 9.317, 9.498], [1.856, 10.062, 1.304], [1.352, 0.983, 9.643], [8.265, 1.936, 1.528], [6.8, 1.468, 9.806], [0.677, 7.103, 7.212], [7.638, 4.562, 9.352], [3.317, 9.861, 3.314], [10.105, 5.293, 9.061], [3.286, 6.223, 10.113], [9.84, 1.867, 5.599], [1.901, 9.078, 6.043], [5.811, 2.587, 2.128], [6.795, 5.216, 5.098], [6.181, 7.262, 6.229], [9.653, 4.704, 6.39], [6.018, 1.301, 4.446], [0.861, 5.305, 2.264], [8.649, 7.84, 8.371]], "Si": [[3.453, 4.076, 7.218], [9.204, 3.013, 2.285]]}}, "structure_relaxed_by_dft": {"cubic_cell_side_angstrom": 10.381, "positions_angstrom": {"Al": [[6.402, 0.428, 8.445], [9.517, 8.211, 0.984], [4.586, 7.931, 5.914], [10.366, 6.464, 3.282], [3.47, 1.239, 7.327], [2.223, 8.7, 7.669], [7.039, 1.449, 3.042], [9.048, 4.102, 8.154], [2.745, 10.145, 10.007], [2.679, 6.016, 3.758], [7.636, 6.994, 5.115], [7.863, 5.359, 0.607], [0.503, 8.03, 5.608], [8.653, 9.132, 7.097], [10.34, 7.108, 8.846], [10.192, 1.142, 4.006], [5.299, 4.229, 1.81], [1.646, 3.576, 2.464], [1.517, 9.026, 2.705], [4.266, 6.917, 8.862], [3.157, 0.686, 2.056], [1.292, 2.657, 9.263], [0.377, 5.172, 0.464], [5.254, 5.446, 5.916], [9.055, 1.454, 7.189], [3.277, 4.555, 0.341], [8.747, 8.989, 3.777], [6.691, 7.259, 2.113], [5.41, 2.053, 0.425], [7.906, 0.531, 0.578], [5.873, 4.794, 9.085], [5.928, 0.447, 5.886], [2.771, 10.177, 4.905], [7.516, 4.832, 3.566], [0.775, 5.572, 6.228], [7.276, 7.833, 9.514], [5.286, 9.535, 0.674], [3.288, 2.828, 4.525], [8.81, 3.36, 5.486], [3.55, 7.377, 1.117], [0.103, 10.181, 9.333]], "N": [[4.18, 0.688, 0.505], [1.116, 6.559, 4.71], [9.187, 9.783, 0.103], [7.945, 7.231, 0.733], [7.447, 0.105, 6.981], [0.278, 2.433, 2.778], [4.679, 5.145, 7.741], [4.938, 3.823, 10.362], [6.647, 5.373, 2.075], [9.048, 8.297, 5.517], [1.656, 3.773, 0.321], [10.119, 8.241, 2.717], [8.197, 3.197, 3.712]], "O": [[5.177, 7.953, 1.604], [2.512, 7.445, 2.53], [8.6, 0.345, 3.621], [0.231, 6.988, 0.254], [9.908, 10.322, 7.662], [4.525, 9.644, 5.652], [9.199, 4.336, 1.195], [8.01, 2.968, 7.059], [10.062, 2.615, 8.458], [3.023, 10.205, 8.179], [3.035, 2.262, 2.834], [3.733, 5.069, 2.078], [3.656, 7.692, 7.444], [2.924, 2.752, 8.113], [8.788, 5.99, 3.908], [4.085, 6.476, 4.915], [4.244, 3.724, 5.779], [6.614, 10.354, 1.674], [5.942, 6.637, 9.355], [1.107, 8.714, 9.039], [2.915, 1.44, 5.62], [2.045, 4.776, 7.016], [7.207, 8.014, 3.626], [1.017, 10.231, 4.047], [5.197, 1.228, 7.402], [2.321, 4.233, 4.081], [3.743, 8.568, 10.13], [6.274, 9.32, 9.484], [1.903, 9.965, 1.26], [1.379, 0.973, 9.641], [8.259, 1.936, 1.533], [6.808, 1.474, 9.795], [0.695, 7.123, 7.211], [7.613, 4.601, 9.33], [3.32, 9.845, 3.296], [10.109, 5.28, 9.053], [3.247, 6.2, 10.132], [9.828, 1.872, 5.603], [1.891, 9.066, 5.995], [5.809, 2.571, 2.112], [6.782, 5.211, 5.102], [6.184, 7.265, 6.23], [9.622, 4.711, 6.397], [6.011, 1.313, 4.442], [0.857, 5.296, 2.256], [8.651, 7.82, 8.365]], "Si": [[3.445, 4.097, 7.226], [9.194, 3.016, 2.292]]}}, "run_times": ["melt and quench on the learned potential PET-MAD-S 1.6 (with VASP's single points, to correct its pressure), 6 runs (97 to 102 atoms): 5,047 to 8,960 s each on 4 vCPUs (AMD EPYC, Intel Xeon).", "r²SCAN+rVV10 relaxation in VASP, 6 runs (97 to 102 atoms): 198 to 331 s each on 16 vCPUs (AMD EPYC, Intel Xeon).", "r²SCAN response to a field in VASP, 4 runs (97 to 102 atoms): 480 to 794 s each on 16 vCPUs (AMD EPYC, Intel Xeon).", "r²SCAN+rVV10 force constants in VASP, 4 runs (97 to 102 atoms): 273 to 599 s each on 16 vCPUs (AMD EPYC, Intel Xeon).", "r²SCAN+rVV10 elastic constants in VASP, 6 runs (97 to 102 atoms): 504 to 817 s each on 16 vCPUs (AMD EPYC, Intel Xeon).", "HSE06 levels in VASP, 4 runs (97 to 102 atoms): 71 to 118 s each on 16 vCPUs (AMD EPYC, Intel Xeon).", "r²SCAN optical spectrum in VASP, 4 runs (97 to 102 atoms): 340 to 573 s each on 16 vCPUs (AMD EPYC, Intel Xeon)."]}